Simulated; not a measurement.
{"formula": "Ba2SeO5", "space_group": "I4mm", "property": "lattice thermal conductivity", "of": {"temperature_K": 300}, "method": {"name": "the phonons' Boltzmann equation by relaxation times, with three-phonon and isotope scattering, and wave-like tunnelling between branches, on forces from r²SCAN", "program": "The DFT code and phono3py 4.13, with our own scripts for the force constants", "known_error": "In our tests near 300 K, some in PBEsol, crystals that were too anharmonic for this method or had imaginary modes came out at 0.3 to 4 times the measured value."}, "notes": ["The crystal is taken as perfectly ordered, and any mixing of its elements on one kind of site, as in a solid solution, would usually lower the conductivity, and greatly if their masses differ widely.", "An element's sites are numbered in the order in which the structure lists them.", "Wavevectors q are in the reciprocal axes of the conventional cell.", "The remaining notes are on the crystal's structure and ground state.", "The gap in r²SCAN is typically 20 to 30% too narrow, by our tests."], "caution": "Some of these results are doubtful; see the notes after them.", "values": {"conductivity_W_per_m_K": null}, "structure": {"cell": {"a": 5.99, "c": 7.648}, "sites": [["Ba", "4b", 0, 0.5, 0], ["Se", "2a", 0, 0, 0.2294], ["O", "2a", 0, 0, 0.0107], ["O", "8c", 0.2044, 0.2044, 0.2781]], "relaxed_in": "r²SCAN", "starting_structure": "a calculated one from the Alexandria database"}, "ground_state": {"method": "r²SCAN", "program": "dft", "energy_above_hull_meV_per_atom": 28, "magnetic_order": "none"}, "notes_on_the_results": {"notes": ["The conductivity isn't settled, since the fitted force constants give imaginary phonons, among them a long sound wave of 7i cm⁻¹ at q = (1/6, 0, 0) (in the Brillouin zone of I4mm), moving the atoms mostly perpendicular to c, with 63% of its kinetic energy on Ba, 22% on O (18% on O2) and 15% on Se, which may be the fit's error or a real instability.", "With the imaginary modes simply left out, phono3py gives 1.5 W/(m K) at 300 K, as a mean over directions, with principal values from 1.4 to 1.6. That is by relaxation times and tunnelling, and without four-phonon scattering. It may be far off, and counts as no value. In our test in DFT, five real crystals with modes of up to 110i cm⁻¹ came out at 0.3 to 1.9 times their measured conductivities.", "A separate calculation of its harmonic spectrum, by frozen waves, found no imaginary mode at its own wavevectors."]}, "run_times": {"this_property": ["Drawing of randomly displaced supercells: 1 s on 4 vCPUs (AMD EPYC).", "r²SCAN single point, 142 runs: from 7 s (24 atoms, 4 k-points) to 24 s (40 atoms, 9 k-points) on 4 vCPUs (AMD EPYC), summing to 37 min.", "r²SCAN single point, 2 runs (40 atoms, 12 k-points): 5 to 9 s each on 16 vCPUs (AMD EPYC).", "r²SCAN DFPT permittivity and Born charges with their ground state (8 atoms, 5×5×5 k-mesh, further k-points of its own for the field's response): 19 s on 4 vCPUs (AMD EPYC).", "phono3py, harmonic phonons, after a fit of force constants to given forces (8 atoms, 1,134 q-points): 2.9 min on 16 vCPUs (AMD EPYC).", "phono3py, phonon Boltzmann transport by relaxation times with three-phonon scattering, after a fit of force constants to given forces (8 atoms, 1,134 q-points): 2.3 min on 16 vCPUs (AMD EPYC).", "Together these used 3.9 vCPU-hours."]}}